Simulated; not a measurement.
{"formula": "Ag6AuGa", "space_group": "P4/mmm", "property": "Mössbauer parameters", "of": {"nucleus": "197Au"}, "method": {"name": "r²SCAN", "program": "dft", "known_error": "Those of linear gold(I) were 11 to 38% too small, and those of square-planar gold(III) up to 1.9 mm/s off, most of all where the measured one is near zero."}, "notes": ["Spin–orbit coupling is left out, which can move the gradients at and beside Au. In our tests it moved some heavy elements' by next to nothing, and Bi's in Bi₂Se₃ by over half."], "structure": {"cell": {"a": 5.838, "c": 4.024}, "sites": [["Ag", "2e", 0, 0.5, 0.5], ["Ag", "4j", 0.2531, 0.2531, 0], ["Au", "1b", 0, 0, 0.5], ["Ga", "1d", 0.5, 0.5, 0.5]], "relaxed_in": "r²SCAN", "starting_structure": "a calculated one from the Alexandria database"}, "values": {"sites": {"Au": {"isomer_shift_mm_per_s": null, "quadrupole_splitting_mm_per_s": 0.09, "Vzz_1e21_V_per_m2": 0.81, "asymmetry": 0, "Vzz_axis": "along c"}}}, "ground_state": {"method": "r²SCAN", "program": "dft", "energy_above_hull_meV_per_atom": 39, "magnetic_order": "none"}, "notes_on_the_results": {"notes": ["The parameters are for atoms at rest. Velocities are for the γ ray of 77.3 keV. The splitting has the sign of eQVzz, for the ground level's tabulated quadrupole moment Q of +547 mb (Stone, IAEA, INDC(NDS)-0833, 2021).", "At Au the isomer shift comes out as +1.56 mm/s.", "By Löwdin's projections in the DFT code, Au's d orbitals hold 9.81 electrons, and dxy + dx²−y² − (dxz + dyz)/2 − dz² is 0.00, with z along the axis of Vzz. These counts move charge from anions to cations, so they compare only between sites with like neighbours, and to about 0.03 electron. A positive imbalance makes Vzz more positive, but uneven p orbitals, which aren't counted, often outweigh it.", "The isomer shift is against a source in Pt, from the density at the nucleus by a straight line that is fitted to the measured shifts of 12 sites. It misses those by nearly a fifth of their range, so the shift isn't given as a value."]}, "run_times": {"this_property": ["r²SCAN single point with electric field gradients (8 atoms, 2,744 k-points): 2.2 min on 4 vCPUs (Intel Xeon).", "r²SCAN single point with electric field gradients on a coarser k-mesh as a check (8 atoms, 1,408 k-points): 62 s on 4 vCPUs (Intel Xeon).", "r²SCAN single point (8 atoms, 648 k-points): 30 s on 4 vCPUs (AMD EPYC).", "Together these used 15 vCPU-minutes."]}}